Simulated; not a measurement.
{"formula": "LaMg2Pd2Ga2", "space_group": "R-3m", "property": "relaxed structure and formation energy", "method": {"name": "r²SCAN", "program": "dft", "known_error": "On alloys and other crystals with few anions or none in our tests, it missed measured formation enthalpies by 0.05 eV per atom and volumes by 1.5% on average. Its competing phases and elements may have used any of our builds. Put on one zero, their energies agreed within 0.13 meV per atom in nine of ten, but about one magnetic run in fifty ended in another state."}, "notes": ["A learned potential took the relaxation's first steps, and DFT finished it. No distortion of lower symmetry was looked for, except any that an order of spins or orbitals brings, so the crystal may be unstable against one.", "The hull is built from a list of measured and predicted phases of these elements, in the same method. Most of those were relaxed by a learned potential and then loosely by DFT, which in a few left the potential's cell as it was.", "In our tests the cohesive energies of 22 transition metals missed by 0.4 eV per atom on average, and a compound carries its elements' errors in proportion.", "The states at the Fermi level are averaged over about 0.1 eV.", "Our list of phases has no other structure of this formula, so none was compared."], "structure": {"cell": {"a": 4.449, "c": 24.732}, "sites": [["La", "3a", 0, 0, 0], ["Mg", "6c", 0, 0, 0.1358], ["Pd", "6c", 0, 0, 0.2462], ["Ga", "6c", 0, 0, 0.4172]], "relaxed_in": "r²SCAN", "before_relaxation": {"source": "a calculated one from the Alexandria database", "space_group": "R-3m", "cell": {"a": 4.489, "c": 24.672}, "sites": [["La", "3a", 0, 0, 0], ["Mg", "6c", 0, 0, 0.1358], ["Pd", "6c", 0, 0, 0.2469], ["Ga", "6c", 0, 0, 0.4151]]}}, "values": {"formation_energy_eV_per_atom": -0.666, "energy_above_hull_meV_per_atom": 96, "cohesive_energy_eV_per_atom": 3.7, "band_gap_eV": 0.0, "states_at_fermi_level_per_eV_per_atom": 0.5, "unenhanced_sommerfeld_coefficient_mJ_per_K2_per_mol_of_atoms": 1.17, "density_g_per_cm3": 6.34, "volume_Å3_per_atom": 20.19, "magnetic_order": "none", "dimensions_of_bonding": 3, "is_polar": false, "nearest_neighbours_Å": {"Pd–Ga": 2.57, "Mg–Pd": 2.73, "La–Ga": 3.3}, "neighbours": {"La": "6 Ga at 3.30 Å, 6 Pd at 3.35 Å and 2 Mg at 3.36 Å", "Mg": "4 Pd (1 at 2.73 and 3 at 2.84 Å), 3 Ga at 2.87 Å, 3 Mg at 2.99 Å and 1 La at 3.36 Å", "Pd": "3 Ga at 2.57 Å, 4 Mg (1 at 2.73 and 3 at 2.84 Å) and 3 La at 3.35 Å", "Ga": "3 Pd at 2.57 Å, 3 Mg at 2.87 Å and 3 La at 3.30 Å"}, "lowest_mixture_of_other_formulas": [{"formula": "MgPd", "space_group": "Pm-3m", "share_of_atoms": 0.571, "formation_energy_eV_per_atom": -0.717, "structure_is_from": "the Materials Project"}, {"formula": "LaGa2", "space_group": "P6/mmm", "share_of_atoms": 0.429, "formation_energy_eV_per_atom": -0.819, "structure_is_from": "the Materials Project"}], "energy_above_that_mixture_meV_per_atom": 96}, "notes_on_the_results": {"notes": ["The formation energy is relative to double hcp La, hcp Mg, fcc Pd (ferromagnetic in r²SCAN, unlike the real metal; the moments lower that metal by about 10 meV per Pd atom) and α-Ga.", "No lower state came from starting with parallel spins."]}, "run_times": {"relaxation_and_ground_state": ["The learned potential PET-MAD, first guess at the structure, which DFT may not use (7 atoms): 11 s on 4 vCPUs (AMD EPYC).", "r²SCAN single point, 5 runs (7 atoms): from 8 s (256 k-points, light settings) to 14 s (722 k-points) on 4 vCPUs (AMD EPYC), summing to 57 s.", "r²SCAN relaxation (7 atoms, 338 k-points, 5 steps): 21 s on 4 vCPUs (AMD EPYC).", "r²SCAN single point with band energies (7 atoms, 392 k-points, bands at 180 k-points): 22 s on 4 vCPUs (AMD EPYC).", "Together these used 7.4 vCPU-minutes."]}}